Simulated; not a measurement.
{"formula": "Ba2InO3I", "space_group": "P4/nmm", "property": "one free layer's structure and bands, and the energy to peel it off the crystal", "method": {"name": "r²SCAN+rVV10, with HSE06 for the gap that is marked so", "program": "dft", "known_error": "In our tests its exfoliation energies lay within the wide scatter of measurements for three crystals and 35% under the one measurement for a fourth, the gaps of 11 monolayers were on average a fifth narrower than tunnelling spectra give on a substrate (which itself narrows them), and the ionisation energies of three dichalcogenides were within 0.15 eV of the usual values on a substrate, so that with the narrow gaps their affinities came out 0.4 to 0.6 eV too large, while wide-gap BN's ionisation energy was 1.5 eV too small. Those tests were all without HSE06."}, "notes": ["The layer's other figures leave out spin–orbit coupling.", "The shortest contact between the crystal's layers is I–I.", "The layer was relaxed with about 14 Å of vacuum between its images, keeping its symmetry, and wasn't tested for distortions or unstable vibrations. Its cell is converged to about 0.3% by its stress, with any steps made between relaxations in fixed cells.", "The space group and the ground state are the bulk crystal's, as are the sizes of the errors in the later notes, though their warnings about the method hold for the layer too.", "The remaining notes are on the crystal's structure and ground state.", "The gap of an oxide of Zn, Cd, In or tetravalent Sn in r²SCAN+rVV10 is often half the real one.", "With spin–orbit coupling a gap in r²SCAN+rVV10 is usually too narrow, so it needn't be nearer the real one than the gap without."], "caution": "Some of these results are doubtful; see the notes after them.", "structure": {"free_layer": {"layer_group_in_its_standard_setting": "p4/nmm", "cell": {"a": 4.252, "b": 4.252, "gamma": 90.0}, "columns": ["element", "x", "y", "height_Å"], "atoms": [["Ba", 0.5, 0.5, -5.234], ["Ba", 0.5, 0.5, -1.417], ["Ba", 0.0, 0.0, 1.417], ["Ba", 0.0, 0.0, 5.234], ["In", 0.0, 0.0, -3.194], ["In", 0.5, 0.5, 3.194], ["O", 0.0, 0.5, -3.533], ["O", 0.5, 0.0, -3.533], ["O", 0.0, 0.0, -1.111], ["O", 0.5, 0.5, 1.111], ["O", 0.0, 0.5, 3.533], ["O", 0.5, 0.0, 3.533], ["I", 0.0, 0.0, -6.97], ["I", 0.5, 0.5, 6.97]], "relaxed_in": "r²SCAN+rVV10"}, "bulk_crystal": {"origin_choice": 2, "cell": {"a": 4.26, "c": 16.757}, "sites": [["Ba", "2c", 0.25, 0.25, 0.0845], ["Ba", "2c", 0.25, 0.25, 0.3116], ["In", "2c", 0.25, 0.25, 0.8096], ["O", "2c", 0.25, 0.25, 0.9338], ["O", "4f", 0.75, 0.25, 0.2104], ["I", "2c", 0.25, 0.25, 0.5869]], "relaxed_in": "r²SCAN+rVV10", "starting_structure": "a calculated one, made by putting other elements into a structure from the Materials Project or the Crystallography Open Database and relaxing it with the learned potential PET-OMat"}}, "values": {"exfoliation_energy_meV_per_Å2": 17.2, "exfoliation_energy_meV_per_atom": 22, "layer_band_gap_eV": 2.52, "layer_gap_is_direct": null, "layer_least_direct_gap_eV": 2.58, "layer_least_direct_gap_at": "Γ", "layer_band_gap_hse06_eV": 3.2, "layer_band_gap_with_spin_orbit_eV": 2.28, "layer_ionisation_energy_eV": 6.88, "layer_electron_affinity_eV": 4.36, "layer_magnetic_order": "none", "layer_thickness_between_outermost_nuclei_Å": 13.94, "layer_strain_when_freed_percent": -0.2, "layer_spacing_in_the_crystal_Å": 16.76, "shortest_contact_between_layers_Å": 4.19}, "ground_state": {"method": "r²SCAN+rVV10", "program": "dft", "energy_above_hull_meV_per_atom": 0, "magnetic_order": "none"}, "notes_on_the_results": {"notes": ["The layer's gap comes out indirect, with its valence top at M and its conduction bottom at Γ, but by under 0.1 eV, too little for the method to settle.", "In HSE06, by the DFT code, at the same positions and without spin–orbit coupling, the layer's gap is 3.20 eV, direct or nearly so. The crystal's gap in HSE06 is 2.97 eV.", "In the DFT code's r²SCAN+rVV10, the layer's gap is 2.28 eV with spin–orbit coupling and 2.52 eV without."]}, "run_times": {"this_property": ["r²SCAN+rVV10 single point, 5 runs (14 atoms): from 13 s (36 k-points, cell with vacuum) to 27 s (72 k-points) on 4 vCPUs (Intel Xeon), summing to 99 s.", "r²SCAN+rVV10 relaxation in a fixed cell, 3 runs (14 atoms, 36 k-points, cell with vacuum): from 9 s (5 steps) to 11 s (4 steps) on 16 vCPUs (AMD EPYC), summing to 31 s.", "r²SCAN+rVV10 single point with band energies, 2 runs (14 atoms, bands at 34 k-points, cell with vacuum): 10 s (32 k-points) and 12 s (36 k-points) on 16 vCPUs.", "r²SCAN+rVV10 single point with band energies, 2 runs (14 atoms, bands at 12 k-points, cell with vacuum): 22 s (32 k-points) and 32 s (36 k-points) on 4 vCPUs (Intel Xeon).", "HSE06 single point with band energies, 2 runs (14 atoms): 22 s (36 k-points, bands at 3 k-points) and 27 s (32 k-points, bands at 2 k-points, cell with vacuum) on 16 vCPUs (AMD EPYC).", "r²SCAN+rVV10+SOC single point with band energies, 2 runs (14 atoms, 25 k-points, cell with vacuum): 14 s (bands at 9 k-points) and 15 s (with a search for the band edges over many further k-points) on 16 vCPUs (AMD EPYC).", "Together these used 45 vCPU-minutes."]}}